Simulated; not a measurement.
{"formula": "FeSi2", "space_group": "Cmce", "property": "shifts of the vibrations at Γ with pressure", "method": {"name": "harmonic modes at Γ, from force constants by perturbation theory in r²SCAN, in cells with 2% less and more volume, with the shape and atoms relaxed", "program": "The DFT code, with our own scripts for the modes and their slopes", "known_error": "In our tests on 14 insulators without moments, half of 62 measured slopes, all under 10 cm⁻¹ per GPa, were met within 0.4, and nine in ten within 1.1."}, "notes": ["A Grüneisen parameter is −d ln ν/d ln V, and a slope is that times the frequency over the bulk modulus, both at zero pressure and 0 K.", "Polar modes are taken at their transverse frequencies.", "In our tests, two codes' Grüneisen parameters differed by up to 0.15 for lines above 170 cm⁻¹, and mostly by up to 0.4 for those from 90 to 150, and none under 90 was compared.", "The remaining notes are on the crystal's structure and ground state.", "In an intermetallic compound, boride, carbide or silicide of a transition metal, the gap in r²SCAN can be too wide as well as too narrow."], "structure": {"cell": {"a": 9.815, "b": 7.704, "c": 7.755}, "sites": [["Fe", "8d", 0.2168, 0, 0], ["Fe", "8f", 0, 0.1932, 0.1878], ["Si", "16g", 0.1267, 0.0444, 0.727], ["Si", "16g", 0.1282, 0.2265, 0.4506]], "relaxed_in": "r²SCAN", "starting_structure": "a measured one from the Crystallography Open Database"}, "values": {"highest_mode_slope_cm-1_per_GPa": 4.4, "highest_mode_gruneisen_parameter": 1.64, "least_gruneisen_parameter_of_modes_from_50_cm-1": 0.95, "modes": [{"frequency_cm-1": 191, "symmetry": "B2g", "allowed_in": "Raman", "gruneisen_parameter": 1.03, "slope_cm-1_per_GPa": 1.0, "kinetic_energy_and_motion": "Fe 60%, Si 40%"}, {"frequency_cm-1": 192, "symmetry": "B1g", "allowed_in": "Raman", "gruneisen_parameter": 1.16, "slope_cm-1_per_GPa": 1.1, "kinetic_energy_and_motion": "Si 55%, Fe 45%"}, {"frequency_cm-1": 197, "symmetry": "Au", "allowed_in": "neither Raman nor infrared", "gruneisen_parameter": 1.2, "slope_cm-1_per_GPa": 1.2, "kinetic_energy_and_motion": "Si 69%, Fe 31%"}, {"frequency_cm-1": 208, "symmetry": "B1g", "allowed_in": "Raman", "gruneisen_parameter": 1.17, "slope_cm-1_per_GPa": 1.2, "kinetic_energy_and_motion": "Fe 57%, Si 43%"}, {"frequency_cm-1": 208, "symmetry": "B1u", "allowed_in": "infrared", "gruneisen_parameter": 1.38, "slope_cm-1_per_GPa": 1.5, "kinetic_energy_and_motion": "Fe 73%, Si 27%"}, {"frequency_cm-1": 213, "symmetry": "Ag", "allowed_in": "Raman", "gruneisen_parameter": 1.07, "slope_cm-1_per_GPa": 1.1, "kinetic_energy_and_motion": "Fe 65%, Si 35%"}, {"frequency_cm-1": 219, "symmetry": "Ag", "allowed_in": "Raman", "gruneisen_parameter": 1.39, "slope_cm-1_per_GPa": 1.6, "kinetic_energy_and_motion": "Fe 67%, Si 33%"}, {"frequency_cm-1": 221, "symmetry": "B3g", "allowed_in": "Raman", "gruneisen_parameter": 1.29, "slope_cm-1_per_GPa": 1.4, "kinetic_energy_and_motion": "Fe 77%, Si 23%"}, {"frequency_cm-1": 242, "symmetry": "B3u", "allowed_in": "infrared", "gruneisen_parameter": 1.2, "slope_cm-1_per_GPa": 1.5, "kinetic_energy_and_motion": "Si 100%"}, {"frequency_cm-1": 245, "symmetry": "B3g", "allowed_in": "Raman", "gruneisen_parameter": 1.37, "slope_cm-1_per_GPa": 1.7, "kinetic_energy_and_motion": "Si 86%"}, {"frequency_cm-1": 250, "symmetry": "B1g", "allowed_in": "Raman", "gruneisen_parameter": 1.24, "slope_cm-1_per_GPa": 1.6, "kinetic_energy_and_motion": "Si 93%"}, {"frequency_cm-1": 258, "symmetry": "Au", "allowed_in": "neither Raman nor infrared", "gruneisen_parameter": 1.32, "slope_cm-1_per_GPa": 1.7, "kinetic_energy_and_motion": "Fe 79%, Si 21%"}, {"frequency_cm-1": 262, "symmetry": "Au", "allowed_in": "neither Raman nor infrared", "gruneisen_parameter": 1.35, "slope_cm-1_per_GPa": 1.8, "kinetic_energy_and_motion": "Si 86%"}, {"frequency_cm-1": 264, "symmetry": "B2g", "allowed_in": "Raman", "gruneisen_parameter": 1.34, "slope_cm-1_per_GPa": 1.8, "kinetic_energy_and_motion": "Si 88%"}, {"frequency_cm-1": 266, "symmetry": "Ag", "allowed_in": "Raman", "gruneisen_parameter": 1.38, "slope_cm-1_per_GPa": 1.9, "kinetic_energy_and_motion": "Si 69%, Fe 31%"}, {"frequency_cm-1": 267, "symmetry": "B3u", "allowed_in": "infrared", "gruneisen_parameter": 0.95, "slope_cm-1_per_GPa": 1.3, "kinetic_energy_and_motion": "Si 99%"}, {"frequency_cm-1": 271, "symmetry": "Ag", "allowed_in": "Raman", "gruneisen_parameter": 1.24, "slope_cm-1_per_GPa": 1.7, "kinetic_energy_and_motion": "Fe 71%, Si 29%"}, {"frequency_cm-1": 275, "symmetry": "B2u", "allowed_in": "infrared", "gruneisen_parameter": 1.43, "slope_cm-1_per_GPa": 2.0, "kinetic_energy_and_motion": "Fe 82%, Si 18%"}, {"frequency_cm-1": 281, "symmetry": "B3u", "allowed_in": "infrared", "gruneisen_parameter": 1.52, "slope_cm-1_per_GPa": 2.2, "kinetic_energy_and_motion": "Si 67%, Fe 33%"}, {"frequency_cm-1": 293, "symmetry": "B1u", "allowed_in": "infrared", "gruneisen_parameter": 1.59, "slope_cm-1_per_GPa": 2.4, "kinetic_energy_and_motion": "Fe 77%, Si 23%"}, {"frequency_cm-1": 294, "symmetry": "B1g", "allowed_in": "Raman", "gruneisen_parameter": 1.33, "slope_cm-1_per_GPa": 2.0, "kinetic_energy_and_motion": "Fe 53%, Si 47%"}, {"frequency_cm-1": 303, "symmetry": "B3g", "allowed_in": "Raman", "gruneisen_parameter": 1.56, "slope_cm-1_per_GPa": 2.4, "kinetic_energy_and_motion": "Fe 78%, Si 22%"}, {"frequency_cm-1": 303, "symmetry": "B2g", "allowed_in": "Raman", "gruneisen_parameter": 1.3, "slope_cm-1_per_GPa": 2.0, "kinetic_energy_and_motion": "Fe 79%, Si 21%"}, {"frequency_cm-1": 308, "symmetry": "B2u", "allowed_in": "infrared", "gruneisen_parameter": 1.69, "slope_cm-1_per_GPa": 2.6, "kinetic_energy_and_motion": "Fe 78%, Si 22%"}, {"frequency_cm-1": 309, "symmetry": "B1u", "allowed_in": "infrared", "gruneisen_parameter": 1.45, "slope_cm-1_per_GPa": 2.3, "kinetic_energy_and_motion": "Fe 58%, Si 42%"}, {"frequency_cm-1": 312, "symmetry": "Au", "allowed_in": "neither Raman nor infrared", "gruneisen_parameter": 1.24, "slope_cm-1_per_GPa": 2.0, "kinetic_energy_and_motion": "Fe 57%, Si 43%"}, {"frequency_cm-1": 313, "symmetry": "B2u", "allowed_in": "infrared", "gruneisen_parameter": 1.38, "slope_cm-1_per_GPa": 2.2, "kinetic_energy_and_motion": "Fe 82%, Si 18%"}, {"frequency_cm-1": 319, "symmetry": "B1u", "allowed_in": "infrared", "gruneisen_parameter": 1.42, "slope_cm-1_per_GPa": 2.3, "kinetic_energy_and_motion": "Fe 70%, Si 30%"}, {"frequency_cm-1": 327, "symmetry": "B1g", "allowed_in": "Raman", "gruneisen_parameter": 1.39, "slope_cm-1_per_GPa": 2.3, "kinetic_energy_and_motion": "Fe 65%, Si 35%"}, {"frequency_cm-1": 330, "symmetry": "B3u", "allowed_in": "infrared", "gruneisen_parameter": 1.48, "slope_cm-1_per_GPa": 2.5, "kinetic_energy_and_motion": "Fe 70%, Si 30%; stretches Fe–Si"}, {"frequency_cm-1": 332, "symmetry": "B2g", "allowed_in": "Raman", "gruneisen_parameter": 1.57, "slope_cm-1_per_GPa": 2.6, "kinetic_energy_and_motion": "Fe 73%, Si 27%"}, {"frequency_cm-1": 337, "symmetry": "B1g", "allowed_in": "Raman", "gruneisen_parameter": 1.29, "slope_cm-1_per_GPa": 2.2, "kinetic_energy_and_motion": "Si 94%"}, {"frequency_cm-1": 339, "symmetry": "B2u", "allowed_in": "infrared", "gruneisen_parameter": 1.62, "slope_cm-1_per_GPa": 2.8, "kinetic_energy_and_motion": "Fe 52%, Si 48%; stretches Fe–Si"}, {"frequency_cm-1": 345, "symmetry": "B3g", "allowed_in": "Raman", "gruneisen_parameter": 1.6, "slope_cm-1_per_GPa": 2.8, "kinetic_energy_and_motion": "Fe 80%, Si 20%"}, {"frequency_cm-1": 354, "symmetry": "B2g", "allowed_in": "Raman", "gruneisen_parameter": 1.55, "slope_cm-1_per_GPa": 2.8, "kinetic_energy_and_motion": "Si 78%, Fe 22%; stretches Fe–Si"}, {"frequency_cm-1": 358, "symmetry": "Ag", "allowed_in": "Raman", "gruneisen_parameter": 1.64, "slope_cm-1_per_GPa": 3.0, "kinetic_energy_and_motion": "Si 65%, Fe 35%; stretches Fe–Si"}, {"frequency_cm-1": 361, "symmetry": "B2g", "allowed_in": "Raman", "gruneisen_parameter": 1.66, "slope_cm-1_per_GPa": 3.0, "kinetic_energy_and_motion": "Si 81%, Fe 19%; stretches Fe–Si and Si–Si"}, {"frequency_cm-1": 362, "symmetry": "B3u", "allowed_in": "infrared", "gruneisen_parameter": 1.39, "slope_cm-1_per_GPa": 2.6, "kinetic_energy_and_motion": "Si 64%, Fe 36%"}, {"frequency_cm-1": 362, "symmetry": "B2u", "allowed_in": "infrared", "gruneisen_parameter": 1.48, "slope_cm-1_per_GPa": 2.7, "kinetic_energy_and_motion": "Si 93%; stretches Fe–Si"}, {"frequency_cm-1": 364, "symmetry": "Au", "allowed_in": "neither Raman nor infrared", "gruneisen_parameter": 1.53, "slope_cm-1_per_GPa": 2.8, "kinetic_energy_and_motion": "Si 88%; stretches Fe–Si"}, {"frequency_cm-1": 369, "symmetry": "B2u", "allowed_in": "infrared", "gruneisen_parameter": 1.49, "slope_cm-1_per_GPa": 2.8, "kinetic_energy_and_motion": "Si 88%"}, {"frequency_cm-1": 371, "symmetry": "B1u", "allowed_in": "infrared", "gruneisen_parameter": 1.41, "slope_cm-1_per_GPa": 2.7, "kinetic_energy_and_motion": "Si 78%, Fe 22%"}, {"frequency_cm-1": 372, "symmetry": "B1g", "allowed_in": "Raman", "gruneisen_parameter": 1.78, "slope_cm-1_per_GPa": 3.4, "kinetic_energy_and_motion": "Si 67%, Fe 33%; stretches Fe–Si"}, {"frequency_cm-1": 375, "symmetry": "B3u", "allowed_in": "infrared", "gruneisen_parameter": 1.49, "slope_cm-1_per_GPa": 2.9, "kinetic_energy_and_motion": "Si 91%"}, {"frequency_cm-1": 387, "symmetry": "B1u", "allowed_in": "infrared", "gruneisen_parameter": 1.76, "slope_cm-1_per_GPa": 3.5, "kinetic_energy_and_motion": "Si 83%, Fe 17%; stretches Fe–Si"}, {"frequency_cm-1": 391, "symmetry": "Au", "allowed_in": "neither Raman nor infrared", "gruneisen_parameter": 1.65, "slope_cm-1_per_GPa": 3.3, "kinetic_energy_and_motion": "Si 96%; stretches Si–Si and Fe–Si"}, {"frequency_cm-1": 393, "symmetry": "B3g", "allowed_in": "Raman", "gruneisen_parameter": 1.69, "slope_cm-1_per_GPa": 3.4, "kinetic_energy_and_motion": "Si 80%, Fe 20%; stretches Fe–Si"}, {"frequency_cm-1": 394, "symmetry": "B2g", "allowed_in": "Raman", "gruneisen_parameter": 1.55, "slope_cm-1_per_GPa": 3.1, "kinetic_energy_and_motion": "Si 95%; stretches Si–Si and Fe–Si"}, {"frequency_cm-1": 396, "symmetry": "B1g", "allowed_in": "Raman", "gruneisen_parameter": 1.59, "slope_cm-1_per_GPa": 3.2, "kinetic_energy_and_motion": "Si 80%, Fe 20%; stretches Fe–Si"}, {"frequency_cm-1": 406, "symmetry": "Ag", "allowed_in": "Raman", "gruneisen_parameter": 1.87, "slope_cm-1_per_GPa": 3.9, "kinetic_energy_and_motion": "Si 78%, Fe 22%; stretches Fe–Si"}, {"frequency_cm-1": 409, "symmetry": "B1u", "allowed_in": "infrared", "gruneisen_parameter": 1.52, "slope_cm-1_per_GPa": 3.2, "kinetic_energy_and_motion": "Si 88%; stretches Fe–Si"}, {"frequency_cm-1": 409, "symmetry": "B3g", "allowed_in": "Raman", "gruneisen_parameter": 1.49, "slope_cm-1_per_GPa": 3.1, "kinetic_energy_and_motion": "Si 98%"}, {"frequency_cm-1": 409, "symmetry": "B2g", "allowed_in": "Raman", "gruneisen_parameter": 1.67, "slope_cm-1_per_GPa": 3.5, "kinetic_energy_and_motion": "Si 78%, Fe 22%; stretches Fe–Si"}, {"frequency_cm-1": 425, "symmetry": "Ag", "allowed_in": "Raman", "gruneisen_parameter": 1.68, "slope_cm-1_per_GPa": 3.6, "kinetic_energy_and_motion": "Si 97%; stretches Si–Si"}, {"frequency_cm-1": 431, "symmetry": "B2g", "allowed_in": "Raman", "gruneisen_parameter": 1.48, "slope_cm-1_per_GPa": 3.2, "kinetic_energy_and_motion": "Si 92%; stretches Si–Si"}, {"frequency_cm-1": 435, "symmetry": "B1g", "allowed_in": "Raman", "gruneisen_parameter": 1.77, "slope_cm-1_per_GPa": 3.9, "kinetic_energy_and_motion": "Si 86%; stretches Fe–Si and Si–Si"}, {"frequency_cm-1": 436, "symmetry": "Au", "allowed_in": "neither Raman nor infrared", "gruneisen_parameter": 1.64, "slope_cm-1_per_GPa": 3.6, "kinetic_energy_and_motion": "Si 97%; stretches Fe–Si and Si–Si"}, {"frequency_cm-1": 445, "symmetry": "B3g", "allowed_in": "Raman", "gruneisen_parameter": 1.4, "slope_cm-1_per_GPa": 3.2, "kinetic_energy_and_motion": "Si 96%; stretches Si–Si"}, {"frequency_cm-1": 449, "symmetry": "B1u", "allowed_in": "infrared", "gruneisen_parameter": 1.73, "slope_cm-1_per_GPa": 3.9, "kinetic_energy_and_motion": "Si 96%; stretches Si–Si and Fe–Si"}, {"frequency_cm-1": 454, "symmetry": "B2u", "allowed_in": "infrared", "gruneisen_parameter": 1.46, "slope_cm-1_per_GPa": 3.4, "kinetic_energy_and_motion": "Si 78%, Fe 22%; stretches Fe–Si"}, {"frequency_cm-1": 455, "symmetry": "B1u", "allowed_in": "infrared", "gruneisen_parameter": 1.54, "slope_cm-1_per_GPa": 3.6, "kinetic_energy_and_motion": "Si 84%, Fe 16%; stretches Fe–Si"}, {"frequency_cm-1": 461, "symmetry": "B2u", "allowed_in": "infrared", "gruneisen_parameter": 1.71, "slope_cm-1_per_GPa": 4.0, "kinetic_energy_and_motion": "Si 91%; stretches Si–Si and Fe–Si"}, {"frequency_cm-1": 469, "symmetry": "B3g", "allowed_in": "Raman", "gruneisen_parameter": 1.65, "slope_cm-1_per_GPa": 4.0, "kinetic_energy_and_motion": "Si 97%; stretches Si–Si"}, {"frequency_cm-1": 472, "symmetry": "Au", "allowed_in": "neither Raman nor infrared", "gruneisen_parameter": 1.38, "slope_cm-1_per_GPa": 3.3, "kinetic_energy_and_motion": "Si 100%; stretches Si–Si and Fe–Si"}, {"frequency_cm-1": 474, "symmetry": "Ag", "allowed_in": "Raman", "gruneisen_parameter": 1.78, "slope_cm-1_per_GPa": 4.3, "kinetic_energy_and_motion": "Si 94%; stretches Si–Si and Fe–Si"}, {"frequency_cm-1": 475, "symmetry": "B3g", "allowed_in": "Raman", "gruneisen_parameter": 1.37, "slope_cm-1_per_GPa": 3.3, "kinetic_energy_and_motion": "Si 78%, Fe 22%; stretches Fe–Si"}, {"frequency_cm-1": 492, "symmetry": "B3u", "allowed_in": "infrared", "gruneisen_parameter": 1.62, "slope_cm-1_per_GPa": 4.0, "kinetic_energy_and_motion": "Si 100%; stretches Si–Si"}, {"frequency_cm-1": 505, "symmetry": "B2u", "allowed_in": "infrared", "gruneisen_parameter": 1.74, "slope_cm-1_per_GPa": 4.5, "kinetic_energy_and_motion": "Si 95%; stretches Si–Si"}, {"frequency_cm-1": 526, "symmetry": "Ag", "allowed_in": "Raman", "gruneisen_parameter": 1.64, "slope_cm-1_per_GPa": 4.4, "kinetic_energy_and_motion": "Si 100%; stretches Si–Si"}], "bulk_modulus_GPa": 196, "percent_change_of_axes_for_1_percent_of_volume": {"a": 0.39, "b": 0.29, "c": 0.32}}, "measured": ["Measured: bulk modulus 243.5 GPa."], "ground_state": {"method": "r²SCAN", "program": "dft", "energy_above_hull_meV_per_atom": 0, "magnetic_order": "none"}, "notes_on_the_results": {"notes": ["A separate calculation of its harmonic spectrum, by frozen waves, found no imaginary mode at its own wavevectors."]}, "run_times": {"this_property": ["r²SCAN relaxation in a fixed cell, 6 runs (24 atoms, 128 k-points): from 10 s (1 step) to 22 s (4 steps) on 16 vCPUs (AMD EPYC), summing to 98 s.", "r²SCAN DFPT Γ-point phonons with their ground state, 3 runs (24 atoms, 72 k-points): 51 to 57 s each on 16 vCPUs (AMD EPYC), summing to 2.7 min.", "Together these used 69 vCPU-minutes."]}}